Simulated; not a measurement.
{"formula": "La2NiCoO6", "space_group": "P2_1/c", "property": "magnetic ordering temperature, exchange couplings and magnons", "method": {"name": "r²SCAN linear response, with a classical Monte Carlo", "program": "The DFT code and UppASD 6.0.2"}, "notes": ["The spins are turned slightly, with all the electrons free to relax, and the energy is mapped on E = −Σ J e·e over pairs of unit vectors, so a positive J favours parallel spins.", "The response leaves out the U with which the crystal was relaxed.", "The Curie–Weiss temperature is much rougher than an ordering temperature, and can have the wrong sign where couplings compete.", "A coupling's neighbours are the number of such pairs that an atom of its first site has, on average.", "The remaining notes are on the crystal's structure and ground state.", "In our tests on oxides, the gap in r²SCAN with a U missed measured ones by 0.5 eV on average, and was about as often too wide as too narrow.", "r²SCAN+U can choose the wrong magnetic order, or give one to a crystal that really has none."], "structure": {"cell": {"a": 5.493, "b": 5.43, "c": 9.44, "beta": 125.4}, "sites": [["La", "4e", 0.254, 0.0171, 0.7501], ["Ni", "2a", 0, 0, 0], ["Co", "2d", 0.5, 0, 0.5], ["O", "4e", 0.1931, 0.0059, 0.2571], ["O", "4e", 0.2731, 0.7242, 0.0348], ["O", "4e", 0.3124, 0.235, 0.0339]], "relaxed_in": "r²SCAN+U (U = 2.4 eV on Ni and 2.3 eV on Co)", "starting_structure": "a calculated one from the Alexandria database"}, "values": {"curie_temperature_K": 263, "mean_field_temperature_K": 411, "curie_weiss_temperature_K": 391, "model_keeps_the_order": true, "magnon_bandwidth_meV": 325, "spin_wave_stiffness_meV_Å2": 219, "exchange_stiffness_pJ_per_m": 2.3, "mean_spins_with_what_they_induce_μB": {"Ni": 1.67, "Co": 1.34}, "chief_couplings": [{"pair": "Ni–Co", "distance_Å": 3.86, "neighbours": 6, "J_meV": 20.1}, {"pair": "Co–Co", "distance_Å": 5.45, "neighbours": 8, "J_meV": -0.5}, {"pair": "Ni–Ni", "distance_Å": 7.7, "neighbours": 2, "J_meV": -3.0}, {"pair": "Ni–Ni", "distance_Å": 7.72, "neighbours": 4, "J_meV": -4.8}]}, "ground_state": {"method": "r²SCAN+U", "program": "dft", "energy_above_hull_meV_per_atom": 0, "magnetic_order": "ferromagnetic"}, "notes_on_the_results": {"notes": ["In this calculation it is an insulator.", "All of one atom's couplings add up to: Ni +97.0, Co +115 meV. The model fades them out between 7 and 14 Å, and each sum is of the faded ones, though the chief couplings are given whole.", "In the model this order is stable against every small turn, so no spiral, canting or other order lies lower.", "The magnons are from linear spin-wave theory without anisotropy. Their stiffness is the geometric mean of three principal values that run from 190 to 260 meV Å².", "The response is on a k-mesh of 108 points, with a smearing of 0.05 eV.", "With the same couplings, quantum spins that all had one S would have mean-field and Curie–Weiss temperatures (S + 1)/S times as large as these classical ones. But the model's moments differ in size, and if the real spins do too, no such factor holds.", "For Cr, Mn, Fe and Ni, r²SCAN's couplings are usually too strong (judging by Alaei et al., arXiv:2504.15764). Classical spins order too low, which partly hides that in the temperature."]}, "run_times": {"this_property": ["r²SCAN single point (20 atoms, 72 k-points, spin-polarised, light settings): 18 s on 16 vCPUs (AMD EPYC).", "r²SCAN single point with exchange couplings (20 atoms, 108 k-points, spin-polarised): 3.3 min on 16 vCPUs (Intel Xeon).", "UppASD, classical Heisenberg Monte Carlo temperature scan with the model's ground state and spin waves (4 spins and 404 couplings per cell, supercells of some thousands of spins): 2.3 min on 2 vCPUs (AMD EPYC).", "Together these used 63 vCPU-minutes."]}}